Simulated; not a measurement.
{"formula": "Pr4N2Se3", "space_group": "C2/c", "property": "band gap under pressure", "method": {"name": "r²SCAN, from cells of slightly less and more volume with the shape and atoms relaxed, at 0 K", "program": "our DFT code", "known_error": "In our tests of r²SCAN on nine mostly stiff crystals without moments, the gap's dE/d ln V was on average 1.0 eV from the measured one and its dE/dP 7 meV per GPa, though a soft crystal's error per GPa can be many times that; none of those tests used our PAW files with 4f in the core."}, "notes": ["With 4f held in the core, the band edges are those of the other electrons, and the real crystal may have a 4f level between them.", "The remaining notes are on the crystal's structure and ground state.", "Pr is calculated as trivalent, with its 4f electrons held in the core, so their moment and levels are left out. Its PAW file is pslibrary's, regenerated with an added f projector that was set by agreement with VASP.", "The gap in r²SCAN is typically 20 to 30% too narrow, by our tests."], "values": {"gap_slope_with_pressure_meV_per_GPa": -18.8, "gap_slope_with_log_volume_eV": 1.27, "least_direct_gap_slope_with_log_volume_eV": 1.46, "hydrostatic_bulk_modulus_GPa": 67.3}, "structure": {"cell": {"a": 13.255, "b": 10.307, "c": 6.539, "beta": 89.8}, "sites": [["Pr", "8f", 0.126, 0.1833, 0.0297], ["Pr", "8f", 0.1647, 0.4204, 0.5717], ["N", "8f", 0.2056, 0.3761, 0.9149], ["Se", "4e", 0, 0.4034, 0.25], ["Se", "8f", 0.1157, 0.1313, 0.5348]], "relaxed_in": "r²SCAN", "starting_structure": "a measured one from the Crystallography Open Database"}, "ground_state": {"method": "r²SCAN", "program": "our DFT code", "energy_above_hull_meV_per_atom": 0, "band_gap_eV": 1.66, "magnetic_order_without_4f_moments": "none"}, "notes_on_the_results": {"notes": ["With 2% less and more volume (steps of 0.02 in ln V), and the shape and atoms relaxed, the pressure changes by +1.41 and −1.28 GPa, which is a bulk modulus of 67.3 GPa. Each 1% of volume changes a by 0.28%, b by 0.26% and c by 0.47%, and the angles too.", "The r²SCAN gap changes by −25 meV when squeezed and by +25 meV when stretched, so dE/d ln V is 1.27 eV and dE/dP is −18.8 meV per GPa.", "The least direct gap changes by −29 meV when squeezed and by +29 meV when stretched, so its dE/d ln V is 1.46 eV and its dE/dP is −21.7 meV per GPa."]}, "run_times": {"this_property": ["Our DFT code, r²SCAN relaxation in a fixed cell, 7 runs (18 atoms, 90 k-points): from 17 s (1 step) to 40 s (4 steps) on 16 vCPUs (AMD EPYC), summing to 3.7 min.", "Our DFT code, r²SCAN single point with band energies, 3 runs (18 atoms, 24 k-points): from 10 s to 12 s (both of those: bands at 34 k-points) on 16 vCPUs (AMD EPYC), summing to 33 s.", "Together these used 68 vCPU-minutes."]}}